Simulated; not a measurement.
{"formula": "Al2CrO5", "space_group": "Cmcm", "property": "altermagnetism and spin splitting", "method": {"name": "r²SCAN+U (U = 1 eV on Cr)", "program": "dft", "known_error": "Its classing of a given order agreed with a second analysis for all 137 antiferromagnets in our tests, so it is as sure as the calculated order and structure."}, "notes": ["These values belong to the calculated collinear order, which may well not be the real one, and another order would have others.", "The remaining notes are on the crystal's structure and ground state.", "In our tests on oxides, the gap in r²SCAN with a U missed measured ones by 0.5 eV on average, and was about as often too wide as too narrow.", "r²SCAN+U can choose the wrong magnetic order, or give one to a crystal that really has none."], "structure": {"cell": {"a": 3.562, "b": 9.333, "c": 9.478}, "sites": [["Al", "8f", 0, 0.1403, 0.0596], ["Cr", "4c", 0, 0.816, 0.25], ["O", "4c", 0, 0.2383, 0.25], ["O", "8f", 0, 0.0476, 0.6163], ["O", "8f", 0, 0.3122, 0.5716]], "relaxed_in": "r²SCAN+U (U = 1 eV on Cr)", "starting_structure": "a calculated one from the Alexandria database"}, "values": {"is_altermagnet": false, "largest_spin_moment_within_a_sphere_μB": 1.63}, "ground_state": {"method": "r²SCAN+U", "program": "dft", "energy_above_hull_meV_per_atom": 62, "magnetic_order": "antiferromagnetic"}, "notes_on_the_results": {"notes": ["In the calculated order, spins are opposed in all of the Cr–Cr pairs at 3.56 Å and in half at 4.99 Å. The real crystal's pattern can be another.", "It isn't an altermagnet, since a translation takes one spin's atoms to the other's, which makes the two spins' bands the same at every k-point. None of the orders that were searched is one.", "The remaining notes are on the crystal's structure and ground state.", "Another structure of this formula, one from the Materials Project in space group C2/c, lies 12 meV per atom below the crystal."]}}